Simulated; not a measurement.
{"formula": "Na2Pb3US6", "space_group": "C2/m", "property": "relaxed structure and formation energy", "method": {"name": "r²SCAN+rVV10", "program": "dft", "known_error": "On compounds of Pa to Cm in our tests, with or without rVV10, it missed over 50 measured formation enthalpies by 0.07 to 0.08 eV per atom and 147 volumes by 2.2% on average. Its competing phases and elements may have used any of our builds. Put on one zero, their energies agreed within 0.13 meV per atom in nine of ten, but about one magnetic run in fifty ended in another state."}, "notes": ["A learned potential took the relaxation's first steps, and DFT finished it. No distortion of lower symmetry was looked for, except any that an order of spins or orbitals brings, so the crystal may be unstable against one.", "The values with spin–orbit coupling rest on a further run, with no atom moved and the spins started along c. All the others leave it out. With Pa to Cm we haven't tested the coupling's effect on the formation energy against measurement, and it can differ much between functionals and between programs.", "The hull is built from a list of measured and predicted phases of these elements, in the same method. Most of those were relaxed by a learned potential and then loosely by DFT, which in a few left the potential's cell as it was.", "In our tests the cohesive energies of Th to Cm missed by up to 1 eV per atom.", "Without spin–orbit coupling, which lowers free atoms of Tl, Pb, Bi and Po, the cohesive energy is too high.", "A label such as Pb1 counts that element's sites, in the structure's order.", "The formation energy is relative to bcc Na, fcc Pb, α-U and orthorhombic S₈.", "Our list of phases has no other structure of this formula, so none was compared.", "A partly filled 5f shell has several states in r²SCAN, and a calculation can end in one that is up to 0.1 eV per atom above the lowest, with another gap and another ranking of the magnetic orders.", "The moments on uranium are the spins alone, without the orbital moment, which opposes the spin and is usually as large or larger. The real moments on uranium, and their order, may be quite different, or they may vanish.", "Uranium has no stable isotope, so this crystal is radioactive.", "Its gap is called direct or indirect in the zone of the magnetic cell, which is twice as large as the crystal's primitive cell and folds its bands. r²SCAN puts the filled 5f levels of uranium too high and the empty ones too low, so the real gap may be much wider than r²SCAN's.", "With spin–orbit coupling a gap in r²SCAN+rVV10 is usually too narrow, so it needn't be nearer the real one than the gap without.", "r²SCAN+rVV10 can choose the wrong magnetic order, or give one to a crystal that really has none."], "values": {"formation_energy_eV_per_atom": -1.17, "energy_above_hull_meV_per_atom": 12, "cohesive_energy_eV_per_atom": 4.17, "band_gap_eV": 1.0, "gap_is_direct": false, "least_direct_gap_eV": 1.03, "density_g_per_cm3": 6.17, "volume_Å3_per_atom": 24.64, "magnetic_order": "antiferromagnetic", "kind_of_order_is_decided_in_this_method": true, "net_moment_μB_per_formula_unit": 0.0, "formation_energy_with_spin_orbit_eV_per_atom": -1.107, "band_gap_with_spin_orbit_eV": 0.77, "dimensions_of_bonding": 3, "is_polar": false, "nearest_neighbours_Å": {"U–S": 2.7, "Pb–S": 2.87, "Na–S": 2.89}, "neighbours": {"Na": "6 S (2 at 2.89, 2 at 2.90 and 2 at 2.96 Å) [NaS₆ octahedron, angles 83 to 94°]", "Pb1": "6 S (4 at 2.94 and 2 at 3.03 Å) [PbS₆ octahedron, angles 80 to 100°]", "Pb2": "6 S (2 at 2.87, 2 at 2.94 and 2 at 3.13 Å) [PbS₆ octahedron, angles 83 to 95°]", "U": "6 S (4 at 2.70 and 2 at 2.79 Å) [US₆ octahedron]", "S1": "1 U at 2.79 Å, 3 Pb (2 at 2.87 and 1 at 3.03 Å) and 2 Na at 2.96 Å", "S2": "1 U at 2.70 Å, 2 Na at 2.89 and 2.90 Å and 3 Pb (2 at 2.94 and 1 at 3.13 Å)"}, "lowest_mixture_of_other_formulas": [{"formula": "PbS", "space_group": "Fm-3m", "share_of_atoms": 0.5, "formation_energy_eV_per_atom": -0.671, "structure_is_from": "the Materials Project"}, {"formula": "Na2US3", "space_group": "C2/m", "share_of_atoms": 0.5, "formation_energy_eV_per_atom": -1.694, "structure_is_from": "the Materials Project"}], "energy_above_that_mixture_meV_per_atom": 12}, "structure": {"cell": {"a": 7.101, "b": 12.215, "c": 7.199, "beta": 108.72}, "sites": [["Na", "4g", 0, 0.1663, 0], ["Pb", "2c", 0, 0, 0.5], ["Pb", "4h", 0, 0.3334, 0.5], ["U", "2b", 0, 0.5, 0], ["S", "4i", 0.2683, 0, 0.2475], ["S", "8j", 0.2326, 0.3447, 0.2284]], "relaxed_in": "r²SCAN+rVV10", "before_relaxation": {"source": "a calculated one from the Alexandria database", "space_group": "C2/m", "cell": {"a": 7.184, "b": 12.396, "c": 7.225, "beta": 108.83}, "sites": [["Na", "4g", 0, 0.1674, 0], ["Pb", "2c", 0, 0, 0.5], ["Pb", "4h", 0, 0.3343, 0.5], ["U", "2b", 0, 0.5, 0], ["S", "4i", 0.2718, 0, 0.2459], ["S", "8j", 0.2308, 0.3468, 0.2278]]}}, "notes_on_the_results": {"notes": ["Through its 6 S, Na shares edges with 3 Na, 6 Pb and 3 U, and corners with 6 Pb. Through its 6 S, each Pb shares edges with 4 Na, 6 Pb and 2 U, and corners with 4 Na and 2 U. Through its 6 S, U shares edges with 6 Na and 6 Pb, and corners with 6 Pb.", "The spins lie 7.1 Å or more apart and hardly couple, so they would be paramagnetic at all but the lowest temperatures.", "Spin–orbit coupling changes the gap by at most a third, and on average narrows the direct gaps by under a third of the least one, so the bands are taken not to be inverted by it."]}, "run_times": {"relaxation_and_ground_state": ["The learned potential PET-OMat, first guess at the structure, which DFT may not use (12 atoms): 8 s on 4 vCPUs (AMD EPYC).", "r²SCAN+rVV10 single point, 5 runs (12 atoms): from 13 s (36 k-points, light settings) to 29 s (48 k-points, spin-polarised, light settings) on 4 vCPUs (Intel Xeon), summing to 2.0 min.", "r²SCAN+rVV10 single point, 9 runs (spin-polarised): from 7 s (24 atoms, 18 k-points, light settings) to 65 s (12 atoms, 192 k-points) on 16 vCPUs, summing to 4.1 min.", "r²SCAN+rVV10 relaxation (12 atoms, 4×4×4 k-mesh, spin-polarised, 6 steps): 72 s on 16 vCPUs (AMD EPYC).", "r²SCAN+rVV10 single point with band energies, 3 runs (24 atoms, spin-polarised): from 18 s (12 k-points, bands at 11 k-points) to 67 s (80 k-points, bands at 46 k-points) on 16 vCPUs, summing to 1.9 min.", "r²SCAN+rVV10+SOC single point with band energies, 2 runs (24 atoms, 12 k-points): 2.0 min (bands at 11 k-points) and 2.1 min (with a search for the band edges over many further k-points) on 16 vCPUs (Intel Xeon).", "Together these used 3.2 vCPU-hours."]}}